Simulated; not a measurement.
{"formula": "La2Pt4GeAs3", "space_group": "P-4m2", "property": "Bader charges", "method": {"name": "r²SCAN, with Bader's analysis of the density", "program": "our DFT code", "known_error": "In our tests on over 100 crystals, our DFT code's and VASP's mean charges of an element differed by 0.01 e in the median, and by about 0.3 e at most, in perchlorates, where our DFT code's match a calculation with all the electrons."}, "notes": ["Sites are numbered by element in the order of the structure's list, and are given only where an element's atoms differ by 0.05 e or more.", "A Bader charge is not an oxidation state: in a salt it's usually smaller, and in an alloy it also counts how the atoms share the space.", "Our own script averages the atoms' charges, and gives any maximum of the density on a bond between two like atoms of a non-metal or metalloid to those atoms.", "Electrons between the atoms, as in an electride, count as an atom's unless the density has a maximum there.", "The values leave out spin–orbit coupling."], "structure": {"cell": {"a": 4.438, "c": 9.991}, "sites": [["La", "2g", 0, 0.5, 0.2475], ["Pt", "1a", 0, 0, 0], ["Pt", "1b", 0.5, 0.5, 0], ["Pt", "2g", 0, 0.5, 0.62], ["Ge", "1c", 0.5, 0.5, 0.5], ["As", "1d", 0, 0, 0.5], ["As", "2g", 0, 0.5, 0.8683]], "relaxed_in": "r²SCAN", "starting_structure": "a calculated one from the Alexandria database"}, "values": {"mean_charges_e": {"La": 1.67, "Pt": -0.84, "Ge": 0.28, "As": -0.09}, "charges_of_unlike_sites_e": {"Pt1": -0.68, "Pt2": -0.67, "Pt3": -1.0, "As1": -0.04, "As2": -0.11}, "mean_basin_volumes_Å3": {"La": 21.1, "Pt": 21.6, "Ge": 15.7, "As": 17.5}}, "ground_state": {"method": "r²SCAN", "program": "our DFT code", "energy_above_hull_meV_per_atom": 64, "magnetic_order": "none"}, "run_times": {"this_property": ["Our DFT code, r²SCAN single point with Bader charges (10 atoms, 432 k-points): 39 s on 4 vCPUs (AMD EPYC)."]}}